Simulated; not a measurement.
{"formula": "TlScMo2O8", "space_group": "P-3m1", "property": "infrared spectrum", "method": {"name": "r²SCAN, from the harmonic vibrations at Γ and the Born charges", "program": "dft", "known_error": "In our tests of r²SCAN on 200 measured infrared and Raman lines of 41 crystals, half of the frequencies were within 1.6% and nine in ten within 7%, soft ones worst, but no intensity was compared with a measurement."}, "notes": ["By symmetry, the optical modes are 4A1g + 5Eg, seen in Raman spectra alone; 5A2u + 6Eu, seen in infrared spectra alone; and A1u + A2g, seen in neither.", "Only a few kinds of bond are examined in naming a mode's motion, so it may also stretch others.", "The lines are at their harmonic, transverse frequencies. Stability away from Γ wasn't calculated. Intensities are areas, averaged over directions and for a mole of the formula as it's written. A relative one has the largest as 100, and is null where symmetry forbids the line. Brackets give the direction of the field that is absorbed. Only the main shares of the kinetic energy are given.", "The values leave out spin–orbit coupling.", "The remaining notes are on the crystal's structure and ground state.", "A real form can lie above another if it is made at high pressure or temperature. DFT can also misrank two forms, as r²SCAN puts rutile above anatase, and hcp Co above bcc.", "In a wide-gap oxide of Ti, V, Nb, Ta, Mo or W, the gap in r²SCAN is typically 0 to 15% below the measured edge of absorption, by our tests."], "caution": "The crystal's structure or ground state is in some doubt; see the notes after the results.", "values": {"infrared_active_lines": 11, "strongest_line_cm-1": 789, "its_intensity_km_per_mol": 7232, "total_intensity_km_per_mol": 12180, "highest_polar_longitudinal_frequency_cm-1": 972, "lines": [{"frequency_cm-1": 30, "symmetry": "Eu (⊥ c)", "relative_intensity": 0, "raman_active": false, "kinetic_energy": "Tl 62%, Mo 16%, O 16%"}, {"frequency_cm-1": 38, "symmetry": "A2g", "relative_intensity": null, "raman_active": false, "kinetic_energy": "O 100%", "motion": "turns MoO₄ groups"}, {"frequency_cm-1": 59, "symmetry": "A2u (∥ c)", "relative_intensity": 1, "raman_active": false, "kinetic_energy": "Tl 63%, Mo 20%, O 15%"}, {"frequency_cm-1": 60, "symmetry": "Eg", "relative_intensity": null, "raman_active": true, "kinetic_energy": "O 76%, Mo 24%", "motion": "turns MoO₄ groups"}, {"frequency_cm-1": 108, "symmetry": "A1u", "relative_intensity": null, "raman_active": false, "kinetic_energy": "O 100%", "motion": "turns MoO₄ groups"}, {"frequency_cm-1": 120, "symmetry": "Eu (⊥ c)", "relative_intensity": 0, "raman_active": false, "kinetic_energy": "O 96%", "motion": "turns MoO₄ groups"}, {"frequency_cm-1": 148, "symmetry": "Eg", "relative_intensity": null, "raman_active": true, "kinetic_energy": "O 69%, Mo 31%"}, {"frequency_cm-1": 151, "symmetry": "A1g", "relative_intensity": null, "raman_active": true, "kinetic_energy": "Mo 75%, O 25%", "motion": "shifts MoO₄ groups"}, {"frequency_cm-1": 254, "symmetry": "Eu (⊥ c)", "relative_intensity": 23, "raman_active": false, "kinetic_energy": "Sc 67%, O 32%"}, {"frequency_cm-1": 278, "symmetry": "A2u (∥ c)", "relative_intensity": 0, "raman_active": false, "kinetic_energy": "O 42%, Sc 33%, Mo 25%", "motion": "bends MoO₄ groups"}, {"frequency_cm-1": 293, "symmetry": "Eu (⊥ c)", "relative_intensity": 5, "raman_active": false, "kinetic_energy": "O 92%", "motion": "bends MoO₄ groups"}, {"frequency_cm-1": 326, "symmetry": "Eg", "relative_intensity": null, "raman_active": true, "kinetic_energy": "O 98%", "motion": "bends MoO₄ groups"}, {"frequency_cm-1": 345, "symmetry": "Eg", "relative_intensity": null, "raman_active": true, "kinetic_energy": "O 76%, Mo 24%", "motion": "bends MoO₄ groups"}, {"frequency_cm-1": 350, "symmetry": "A1g", "relative_intensity": null, "raman_active": true, "kinetic_energy": "O 94%", "motion": "bends MoO₄ groups"}, {"frequency_cm-1": 351, "symmetry": "Eu (⊥ c)", "relative_intensity": 2, "raman_active": false, "kinetic_energy": "O 63%, Mo 24%", "motion": "bends MoO₄ groups"}, {"frequency_cm-1": 354, "symmetry": "A2u (∥ c)", "relative_intensity": 12, "raman_active": false, "kinetic_energy": "Sc 57%, O 41%"}, {"frequency_cm-1": 789, "symmetry": "Eu (⊥ c)", "relative_intensity": 100, "raman_active": false, "kinetic_energy": "O 79%, Mo 21%", "motion": "stretches Mo–O antisymmetrically"}, {"frequency_cm-1": 791, "symmetry": "Eg", "relative_intensity": null, "raman_active": true, "kinetic_energy": "O 81%, Mo 19%", "motion": "stretches Mo–O antisymmetrically"}, {"frequency_cm-1": 874, "symmetry": "A2u (∥ c)", "relative_intensity": 25, "raman_active": false, "kinetic_energy": "O 83%, Mo 17%", "motion": "stretches Mo–O antisymmetrically"}, {"frequency_cm-1": 943, "symmetry": "A1g", "relative_intensity": null, "raman_active": true, "kinetic_energy": "O 81%, Mo 19%", "motion": "stretches Mo–O antisymmetrically"}, {"frequency_cm-1": 970, "symmetry": "A2u (∥ c)", "relative_intensity": 0, "raman_active": false, "kinetic_energy": "O 97%", "motion": "stretches Mo–O symmetrically"}, {"frequency_cm-1": 983, "symmetry": "A1g", "relative_intensity": null, "raman_active": true, "kinetic_energy": "O 100%", "motion": "stretches Mo–O symmetrically"}]}, "structure": {"cell": {"a": 5.815, "c": 7.42}, "sites": [["Tl", "1a", 0, 0, 0], ["Sc", "1b", 0, 0, 0.5], ["Mo", "2d", "1/3", "2/3", 0.2545], ["O", "2d", "1/3", "2/3", 0.0225], ["O", "6i", 0.1658, 0.8342, 0.3311]], "relaxed_in": "r²SCAN", "starting_structure": "a calculated one from the Materials Project"}, "ground_state": {"method": "r²SCAN", "program": "dft", "energy_above_hull_meV_per_atom": 7, "magnetic_order": "none"}, "notes_on_the_results": {"notes": ["The Born charges, as means over directions and each element's atoms, are 1.75 for Tl, 5.40 for Sc, 4.10 for Mo and −1.92 for O. A line's dipole needn't follow from the mean Born charges, since their principal values run from −4.61 to −0.71 for O.", "The remaining notes are on the crystal's structure and ground state.", "The crystal lies 7 meV per atom above another structure of this formula, one from the Materials Project in space group Pnma."]}, "run_times": {"this_property": ["r²SCAN DFPT Γ-point phonons, permittivity and Born charges with their ground state (12 atoms, 48 k-points, further k-points of its own for the field's response): 48 s on 4 vCPUs (Intel Xeon 6975P-C)."]}}